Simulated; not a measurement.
{"formula": "Sr4Nb2O9", "space_group": "P1", "property": "spin–orbit splittings at the band edges", "method": {"name": "r²SCAN with spin–orbit coupling", "program": "dft", "known_error": "In our tests on 11 semiconductors with no atom heavier than tellurium, r²SCAN's split-off energies were typically 5% under the measured ones (in Carrier and Wei, arXiv:cond-mat/0403409), while its gaps are usually too narrow, and its spin splittings have had only one test against measurement (Sakano et al., arXiv:1205.3005)."}, "notes": ["The bands, and so the gap, were made self-consistent with spin–orbit coupling, with no atom moved.", "The remaining notes are on the crystal's structure and ground state.", "In a wide-gap oxide of Ti, V, Nb, Ta, Mo or W, the gap in r²SCAN is typically 0 to 15% below the measured edge of absorption, by our tests."], "caution": "The crystal's structure or ground state is in some doubt; see the notes after the results.", "values": {"r²SCAN_gap_without_the_coupling_eV": 3.66, "r²SCAN_gap_with_the_coupling_eV": 3.66, "valence_top_at": "Γ", "conduction_bottom_at": "Γ", "valence_spin_splitting_meV": 0, "valence_spin_splitting_coefficient_α_eV_Å": "under 0.05", "conduction_spin_splitting_meV": 0, "conduction_spin_splitting_coefficient_α_eV_Å": "under 0.05"}, "structure": {"cell": {"a": 5.977, "b": 6.058, "c": 15.196, "alpha": 94.51, "beta": 93.47, "gamma": 117.42}, "sites": [["Sr", "1a", 0, 0, 0], ["Sr", "1a", -0.0051, 0.0394, 0.5217], ["Sr", "1a", 0.2112, 0.5609, 0.7383], ["Sr", "1a", 0.3313, 0.6121, 0.1759], ["Sr", "1a", 0.6115, 0.3361, 0.8935], ["Sr", "1a", 0.6446, 0.2631, 0.1214], ["Sr", "1a", 0.7285, 0.3522, 0.371], ["Sr", "1a", 0.8878, 0.9057, 0.7697], ["Nb", "1a", 0.0441, -0.0316, 0.2615], ["Nb", "1a", 0.2585, 0.5906, 0.9561], ["Nb", "1a", 0.3401, 0.711, 0.4508], ["Nb", "1a", 0.5269, 0.1444, 0.6616], ["O", "1a", -0.0167, 0.1461, 0.1767], ["O", "1a", -0.0676, 0.3776, 0.011], ["O", "1a", -0.0006, 0.1155, 0.3638], ["O", "1a", 0.0607, 0.6934, 0.8742], ["O", "1a", 0.0921, 0.4877, 0.5076], ["O", "1a", 0.1665, 0.6853, 0.3416], ["O", "1a", 0.1566, 0.2788, 0.8658], ["O", "1a", 0.176, 0.9099, 0.6453], ["O", "1a", 0.3897, 0.0661, 0.2485], ["O", "1a", 0.3318, 0.858, 0.0517], ["O", "1a", 0.47, 0.0434, 0.5088], ["O", "1a", 0.4084, 0.4232, 0.0374], ["O", "1a", 0.5412, 0.0208, 0.7686], ["O", "1a", 0.5601, 0.4585, 0.6984], ["O", "1a", 0.5762, 0.7403, 0.9034], ["O", "1a", 0.6138, 0.6477, 0.447], ["O", "1a", 0.7682, 0.6444, 0.2291], ["O", "1a", 0.8542, 0.1709, 0.6493]], "relaxed_in": "r²SCAN", "starting_structure": "a calculated one from the Materials Project"}, "ground_state": {"method": "r²SCAN", "program": "dft", "energy_above_hull_meV_per_atom": 87, "magnetic_order": "none"}, "notes_on_the_results": {"notes": ["Without the coupling, neither edge is a threefold level that lies clear of the other bands, so no split-off energy is given.", "Spins at the valence edge: the band's two branches lie within 1 meV of each other. Near Γ they have no splitting that is linear in k, or one with a coefficient under 0.05 eV Å. The fit gives about 0.022, which is too small to be resolved here.", "Spins at the conduction edge: the band's two branches lie within 1 meV of each other. Near Γ they have no splitting that is linear in k, or one with a coefficient under 0.05 eV Å. The fit gives about 0.046, which is too small to be resolved here.", "The remaining notes are on the crystal's structure and ground state.", "The crystal's relaxation moved far from the starting structure.", "The crystal lies 87 meV per atom above another structure of this formula, one from the Materials Project in space group P6_3/m."]}, "run_times": {"this_property": ["r²SCAN+SOC single point with band energies (30 atoms, 24 k-points, with a search for the band edges over many further k-points): 2.8 min on 16 vCPUs (AMD EPYC)."]}}